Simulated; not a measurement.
{"material": "amorphous SiO₂/largely crystalline HfO₂ with an oxide layer of 50% Ga and 50% Sn, at 3.6×10¹⁴ cations/cm²", "family": "thinner and thicker dipole layers between amorphous silica and largely crystalline hafnia", "design": {"dopant": "Sn", "codopant": "Ga", "share": 50, "cations": 4}, "added_cations_1e14_per_cm2": {"Ga": 1.81, "Sn": 1.81}, "method": "Learned potentials made this structure. NEP89 quenched the two films, and PET-MAD relaxed them, and then, with every mass set to 25 u, melted the middle of the stack at 5000 K, held it at 3200 K for 4.5 ps, cooled it to 1400 K in 9 ps and then to 100 K, and relaxed it. r²SCAN at 500 eV (PAW, Γ point, dipole correction) then relaxed it for up to 12 steps, towards 0.12 eV/Å. Atoms tagged 0 stayed where the potentials put them, and those tagged 2 moved as one body. The undoped stacks' and crystalline oxides' values were calculated beforehand in the DFT code, with the same PAW files. A threshold shift is the vacuum step of a blank, which is the same stack with a layer of HfO₂, less this stack's. The blank's layer has as many cations as this one. What HSE06 adds to the blank is taken from a blank with eight. No cell was tested for whether bonds still join the silica to the hafnia.", "check_against_measurements": "At this dose the method failed its check. With La, Al and Y, mean shifts from the blank were 0.165 V off, where predicting no shift gives 0.166, though the three came out in the measured order. From the stack with no layer, which wasn't the check's zero, they were 0.05 V off. The measured values were interpolated or scaled from other doses, and the other elements and quantities are unchecked at this one. No measured shift was compared for Ga. No measured shift was compared for Sn.", "limits": "There is no silicon channel, gate metal or fixed charge, and the layer was put at the interface by hand. The potentials have no explicit long-range electrostatics. PET-MAD's energies favour large dipoles more than r²SCAN's do, so it probably exaggerates differences between layers. The slab's free faces can set its gap. The melt's height is fixed by an assumed volume for each oxide, which the added thickness mostly repeats.", "note": "This is one small glass. Its step scatters from glass to glass by 0.6 to 1.2 V, depending on the layer, so only the mean of many is a prediction. A state's shares are as the DFT code divides it among the atoms, and another division would give other shares.", "zero_of_the_shifts": "The blank only adds HfO₂ to HfO₂, which should shift nothing, yet its vacuum step lies 0.21 ± 0.05 V from that of the stack with no layer, for an unknown cause. So the zero of these shifts is unsure by about that much, and those from the blank were mostly more negative than the measured ones.", "threshold_shift_of_all_cells_V": {"mean": 0.028, "standard_error": 0.079, "cells": 119, "mean_from_the_stack_with_no_layer": 0.277}, "left_out_of_the_mean_because": "the gap was under 0.2 eV", "r2SCAN": {"vacuum_step_hafnia_less_silica_eV": -2.259, "slab_gap_eV": 0.018, "highest_filled_state_shares": {"O": 0.96, "Si": 0.04, "Hf": 0.0, "Ga": 0.0, "Sn": 0.0}, "lowest_empty_state_shares": {"O": 0.51, "Si": 0.02, "Hf": 0.04, "Ga": 0.01, "Sn": 0.43}, "threshold_shift_V": 1.746, "largest_force_left_eV_per_angstrom": 0.259, "dopants": {"Ga": {"effective_coordination_number": 3.75, "oxygen_bond_angstrom": 1.864, "share_of_its_oxygens_on_Si": 0.57, "share_of_its_oxygens_on_Hf": 0.43}, "Sn": {"effective_coordination_number": 4.75, "oxygen_bond_angstrom": 2.056, "share_of_its_oxygens_on_Si": 0.2, "share_of_its_oxygens_on_Hf": 0.8}}, "Si_O_Si_bridges": 42, "oxygens_on_one_Si": 12, "O_O_bonds": 0}, "structure_from_the_learned_potentials": {"cell_angstrom": [10.5, 10.5, 28.0], "elements": "O O O Si O O Si O O Si Si Si O O Si Si O Si O Si O Si Si Si O O Si O Si O O O Si Si O O Si O O Si O O Si O O O O O O O O O O Si O Si Si O O Si O O O O O O O O Si O O O O Hf Hf O O O O O O O O Hf Hf O O Hf O O O Hf O O O O Hf Hf O O O O Hf O Hf O O O Hf O Hf Hf O O O O O Hf Hf Hf O O O Hf Hf O O Hf O Hf O O O Hf O Hf O O O O Hf O Hf O O Ga O O O Sn O Ga O Sn O", "tags": "01101111001111000100001000001101110101111011110100001100111001111000101021211221222121121211111111222211122221221211122112212211122222112112221111111111111", "positions_angstrom": [[9.99, 1.163, 5.452], [4.358, 10.304, 10.235], [3.149, 9.776, 14.809], [6.334, 0.602, 7.242], [2.593, 8.588, 9.802], [8.951, 1.835, 14.151], [6.107, 4.27, 13.714], [10.421, 8.207, 9.407], [8.33, 4.993, 7.945], [7.31, 4.896, 9.209], [10.1, 0.26, 11.561], [4.186, 8.733, 9.856], [7.001, 7.227, 12.428], [0.857, 10.199, 10.731], [10.016, 8.405, 7.833], [2.273, 7.023, 7.063], [2.165, 5.665, 6.164], [8.239, 6.243, 12.752], [5.89, 4.426, 8.529], [10.462, 2.546, 6.242], [2.137, 4.033, 8.234], [7.879, 7.685, 6.019], [3.874, 3.832, 11.645], [8.198, 4.75, 6.328], [9.816, 9.944, 7.332], [5.176, 10.099, 6.69], [4.969, 8.501, 6.912], [7.59, 0.715, 6.224], [4.819, 0.91, 11.333], [6.886, 6.287, 9.943], [8.616, 7.689, 7.457], [4.15, 2.35, 11.021], [9.724, 4.644, 10.961], [1.122, 8.643, 10.443], [2.608, 6.528, 8.588], [8.35, 4.069, 10.213], [9.007, 10.452, 6.007], [9.934, 3.853, 12.388], [3.278, 4.824, 10.503], [7.385, 10.489, 10.184], [0.765, 2.857, 14.559], [3.49, 7.952, 6.468], [6.517, 7.535, 10.907], [1.131, 7.826, 11.855], [8.87, 0.51, 10.534], [4.465, 0.489, 12.862], [8.546, 9.016, 5.256], [9.181, 6.092, 11.454], [6.987, 0.029, 8.607], [0.841, 7.789, 7.112], [8.214, 6.169, 5.485], [1.482, 3.083, 5.881], [4.913, 7.814, 10.987], [4.144, 0.497, 14.462], [6.249, 7.796, 6.174], [5.566, 3.624, 7.13], [2.118, 5.125, 9.408], [5.541, 0.214, 15.338], [0.264, 1.546, 12.257], [2.477, 4.132, 6.649], [10.492, 2.224, 7.824], [6.429, 0.936, 11.103], [7.263, 8.907, 10.506], [2.832, 3.827, 12.86], [5.293, 5.086, 14.918], [5.664, 2.043, 7.442], [4.088, 3.887, 6.502], [4.992, 8.235, 8.501], [10.184, 2.559, 13.364], [6.736, 4.058, 6.081], [0.619, 4.95, 10.132], [9.41, 3.754, 5.898], [3.52, 0.453, 20.731], [6.051, 2.174, 16.284], [2.108, 5.71, 21.216], [2.205, 5.972, 18.94], [10.086, 9.293, 18.484], [8.729, 2.212, 22.695], [8.731, 9.207, 22.696], [4.78, 9.286, 18.083], [0.993, 0.461, 20.93], [6.244, 3.962, 20.931], [0.671, 9.211, 22.742], [6.288, 5.859, 16.521], [10.025, 0.46, 22.323], [8.124, 9.294, 15.397], [10.239, 7.03, 17.298], [2.109, 9.21, 21.216], [6.928, 3.854, 17.143], [8.73, 5.712, 22.698], [7.548, 0.84, 16.821], [8.54, 3.824, 18.546], [7.996, 5.721, 19.062], [9.635, 9.765, 12.762], [10.283, 4.187, 17.505], [7.451, 7.671, 17.232], [3.628, 7.471, 18.578], [2.524, 3.68, 14.78], [8.772, 7.455, 20.738], [3.479, 9.208, 22.689], [8.773, 0.456, 20.739], [0.67, 2.211, 22.743], [8.785, 0.532, 18.569], [5.049, 6.264, 18.047], [1.105, 9.249, 17.103], [6.245, 0.463, 20.93], [3.519, 3.957, 20.732], [0.991, 3.96, 20.928], [4.772, 7.46, 22.317], [9.97, 2.138, 18.834], [7.36, 9.211, 21.223], [2.107, 2.211, 21.215], [7.599, 9.33, 19.097], [5.918, 2.21, 22.744], [2.15, 0.462, 17.108], [7.563, 4.904, 13.33], [8.107, 5.823, 15.736], [4.772, 0.459, 22.316], [10.025, 3.96, 22.322], [0.996, 2.214, 17.528], [2.195, 1.997, 19.112], [0.994, 7.46, 20.929], [6.246, 7.462, 20.932], [1.317, 5.516, 17.175], [4.772, 3.96, 22.316], [5.919, 5.71, 22.744], [2.307, 9.192, 19.035], [6.242, 9.282, 16.658], [2.481, 7.675, 16.861], [7.359, 2.211, 21.222], [3.477, 2.208, 22.686], [3.479, 5.712, 22.687], [0.672, 5.709, 22.742], [10.024, 7.459, 22.321], [3.763, 1.996, 15.027], [8.793, 7.646, 18.712], [3.521, 7.456, 20.731], [7.527, 2.139, 19.15], [5.408, 7.774, 15.704], [8.77, 3.959, 20.739], [7.36, 5.711, 21.224], [5.919, 9.212, 22.743], [3.553, 0.492, 18.602], [2.25, 3.646, 16.9], [10.173, 0.603, 16.703], [0.138, 8.353, 13.266], [1.928, 5.55, 15.284], [4.851, 1.656, 17.751], [9.348, 7.011, 13.708], [9.059, 7.512, 15.633], [0.331, 8.582, 15.178], [8.894, 0.479, 15.329], [6.289, 2.822, 14.388], [3.486, 7.672, 14.664], [5.285, 4.348, 12.299]]}, "structure_after_r2SCAN": {"cell_angstrom": [10.5, 10.5, 28.0], "elements": "O O O Si O O Si O O Si Si Si O O Si Si O Si O Si O Si Si Si O O Si O Si O O O Si Si O O Si O O Si O O Si O O O O O O O O O O Si O Si Si O O Si O O O O O O O O Si O O O O Hf Hf O O O O O O O O Hf Hf O O Hf O O O Hf O O O O Hf Hf O O O O Hf O Hf O O O Hf O Hf Hf O O O O O Hf Hf Hf O O O Hf Hf O O Hf O Hf O O O Hf O Hf O O O O Hf O Hf O O Ga O O O Sn O Ga O Sn O", "tags": "01101111001111000100001000001101110101111011110100001100111001111000101021211221222121121211111111222211122221221211122112212211122222112112221111111111111", "positions_angstrom": [[9.99, 1.163, 5.452], [4.341, 10.372, 10.037], [2.905, 9.841, 14.457], [6.334, 0.602, 7.242], [2.565, 8.641, 9.785], [8.967, 2.123, 14.001], [6.077, 4.269, 13.478], [10.404, 8.29, 9.417], [8.33, 4.993, 7.945], [7.31, 4.896, 9.209], [10.11, 0.479, 11.542], [4.16, 8.781, 9.799], [6.919, 7.25, 12.39], [0.845, 10.266, 10.82], [10.016, 8.405, 7.833], [2.273, 7.023, 7.063], [2.165, 5.665, 6.164], [8.188, 6.284, 12.613], [5.89, 4.426, 8.529], [10.462, 2.546, 6.242], [2.137, 4.033, 8.234], [7.879, 7.685, 6.019], [3.875, 3.846, 11.439], [8.198, 4.75, 6.328], [9.816, 9.944, 7.332], [5.176, 10.099, 6.69], [4.969, 8.501, 6.912], [7.59, 0.715, 6.224], [4.786, 0.968, 11.134], [6.833, 6.302, 9.913], [8.616, 7.689, 7.457], [4.181, 2.413, 10.749], [9.727, 4.786, 10.884], [1.104, 8.725, 10.425], [2.608, 6.528, 8.588], [8.359, 4.102, 10.232], [9.007, 10.452, 6.007], [10.036, 4.152, 12.372], [3.277, 4.923, 10.421], [7.388, 10.496, 10.166], [0.828, 3.098, 14.508], [3.49, 7.952, 6.468], [6.479, 7.571, 10.853], [1.098, 7.912, 11.846], [8.859, 0.564, 10.542], [4.282, 0.589, 12.626], [8.546, 9.016, 5.256], [9.122, 6.234, 11.299], [6.987, 0.029, 8.607], [0.841, 7.789, 7.112], [8.214, 6.169, 5.485], [1.482, 3.083, 5.881], [4.888, 7.923, 10.974], [3.967, 0.576, 14.203], [6.249, 7.796, 6.174], [5.566, 3.624, 7.13], [2.096, 5.161, 9.356], [5.295, 0.271, 15.115], [0.275, 1.811, 12.13], [2.477, 4.132, 6.649], [10.492, 2.224, 7.824], [6.404, 0.917, 11.081], [7.312, 8.914, 10.504], [2.807, 3.76, 12.638], [5.114, 5.006, 14.678], [5.664, 2.043, 7.442], [4.088, 3.887, 6.502], [4.992, 8.235, 8.501], [10.241, 2.822, 13.279], [6.736, 4.058, 6.081], [0.599, 5.067, 10.05], [9.41, 3.754, 5.898], [3.23, 0.735, 20.348], [5.894, 2.301, 16.008], [1.817, 5.991, 20.833], [1.937, 6.259, 18.604], [9.789, 9.56, 18.221], [8.438, 2.493, 22.313], [8.44, 9.489, 22.314], [4.505, 9.508, 17.769], [0.702, 0.742, 20.548], [5.953, 4.243, 20.548], [0.38, 9.492, 22.36], [6.068, 5.973, 16.289], [9.734, 0.741, 21.94], [7.924, 9.456, 15.086], [10.008, 7.26, 17.04], [1.818, 9.491, 20.834], [6.749, 4.022, 16.811], [8.439, 5.993, 22.316], [7.261, 0.921, 16.556], [8.358, 4.081, 18.183], [7.712, 5.971, 18.649], [9.667, 10.11, 12.91], [10.144, 4.504, 17.121], [7.184, 7.824, 16.879], [3.455, 7.753, 18.284], [2.699, 3.908, 14.558], [8.481, 7.736, 20.356], [3.188, 9.489, 22.306], [8.482, 0.737, 20.357], [0.379, 2.492, 22.361], [8.538, 0.799, 18.187], [4.802, 6.46, 17.786], [0.808, 9.559, 16.872], [5.954, 0.744, 20.548], [3.228, 4.239, 20.35], [0.7, 4.241, 20.545], [4.481, 7.741, 21.935], [9.738, 2.408, 18.298], [7.07, 9.492, 20.841], [1.816, 2.492, 20.833], [7.261, 9.58, 18.629], [5.627, 2.492, 22.362], [1.938, 0.715, 16.689], [7.54, 4.903, 13.137], [7.847, 5.993, 15.432], [4.481, 0.74, 21.934], [9.734, 4.241, 21.939], [0.776, 2.525, 17.017], [1.905, 2.279, 18.673], [0.703, 7.741, 20.547], [5.954, 7.743, 20.55], [1.18, 5.816, 16.855], [4.481, 4.241, 21.934], [5.628, 5.991, 22.362], [2.018, 9.468, 18.666], [6.109, 9.527, 16.513], [2.263, 7.927, 16.571], [7.068, 2.493, 20.84], [3.186, 2.49, 22.304], [3.188, 5.993, 22.305], [0.381, 5.99, 22.36], [9.733, 7.741, 21.939], [3.65, 2.095, 14.784], [8.53, 7.89, 18.372], [3.23, 7.737, 20.349], [7.321, 2.418, 18.773], [5.125, 7.884, 15.46], [8.478, 4.24, 20.357], [7.069, 5.992, 20.842], [5.628, 9.494, 22.361], [3.262, 0.788, 18.24], [2.137, 4.02, 16.581], [9.957, 0.737, 16.311], [0.053, 8.494, 13.156], [2.22, 5.966, 14.903], [4.624, 1.892, 17.446], [9.296, 7.112, 13.536], [8.814, 7.673, 15.382], [0.161, 8.736, 15.01], [8.952, 0.458, 14.713], [6.235, 2.8, 14.093], [3.244, 7.829, 14.714], [5.273, 4.385, 12.076]]}, "run_times": ["melt and quench of 2 cells with the learned potential PET-MAD, 64 runs (155 atoms): 1,915 to 4,981 s each on 4 vCPUs (AMD EPYC, Intel Xeon).", "r²SCAN relaxation, 128 runs (155 atoms): 108 to 999 s each on 16 vCPUs (AMD EPYC, Intel Xeon).", "HSE06 single point, 4 runs (155 atoms): 549 to 798 s each on 16 vCPUs (AMD EPYC, Intel Xeon)."]}